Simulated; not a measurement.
{"formula": "CaO", "space_group": "Fm-3m", "property": "the optical frequencies, with the atoms that move in each", "method": {"name": "lattice dynamics at Γ, starting from the crystal as relaxed in optB86b-vdW", "program": "VASP 6.6.1", "run_in": "optB86b-vdW", "as_run": ["VASP calculated the vibrations at Γ from displacements in optB86b-vdW, for the relaxed crystal."], "in_general": "The harmonic frequencies at the zone centre of the primitive cell are calculated in the ground state's own method and magnetic order, for a metal or an insulator. They leave out the longitudinal shift, anharmonicity and the rest of the zone, so they can't show that a crystal is stable. Against 15 or more crystals' measurements, r²SCAN's and HSE06's highest frequency was typically 2 or 3% off, more if soft. Our DFT code gives the force constants, or VASP the forces on displaced atoms, from which our own scripts take them. The scripts impose the crystal's symmetry and the acoustic sum rule, and find the modes."}, "notes": ["VASP calculated the vibrations at Γ from displacements in optB86b-vdW, for the relaxed crystal."], "values": {"lowest_optical_vibration_at_Γ_in_cm⁻¹": 280, "highest_vibration_at_Γ_without_the_longitudinal_shift_in_cm⁻¹": 280}, "structure": {"cell": {"a": 4.786}, "sites": [["Ca", "4a", 0, 0, 0], ["O", "4b", 0.5, 0.5, 0.5]], "relaxed_in": "optB86b-vdW", "starting_structure": "a measured one from the Crystallography Open Database"}, "notes_on_the_results": {"notes": ["Optical vibrations at Γ in cm⁻¹: 280 (×3). Its kinetic energy is 71% O and 29% Ca. In a polar crystal these are the transverse frequencies.", "Each element's frequency in cm⁻¹, if one of its atoms moved in every primitive cell, all in step, with the other atoms held, as a root mean square over sites and directions: Ca 149 and O 236. That leaves out the forces between an atom and its own copies, the nearest 3.4 Å away, so an atom that moved alone could be far faster. The root mean square of all the frequencies at Γ, with the three acoustic ones as zero, is 198 cm⁻¹."]}, "run_times": {"this_calculation": ["VASP, optB86b-vdW forces in one displaced cell for Γ phonons, 2 runs (2 atoms, 7×7×7 k-mesh): 15 to 38 s each on 16 vCPUs (AMD EPYC)."]}}